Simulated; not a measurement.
{"step": "Mo(C6H6)2* → Mo(cyclo[CCHCHCHCHCH])(C6H6)* + H*", "covered_by": "Cl*, 10 in the cell, or 6.1 a nm²", "abbreviations": {"C6H6": "benzene, C6H6"}, "face": "tetragonal MoSi₂(112)", "about": "Part of a network of reactions for the thermal atomic layer deposition of MoSi2 on itself. The slab was cut from the crystal at rev-vdW-DF2's lattice (a = 3.215, c = 7.867 Å), and is 8.3 Å thick, with its lowest 57% of atoms held and Si outermost. In rev-vdW-DF2 it had the lowest surface energy of 19 endings of 9 low-index faces that aren't polar, each in its smallest cell, at chemical potentials midway between those of the film's equilibria with its two neighbouring solids. In rev-vdW-DF2's tests of this slab with Cl, CO and an adatom, a finer k-mesh than the energies' moved an energy of adsorption by up to 0.02 eV (1.8%), a wider cell (where the site was the same) by 0.03 eV (2.3%), and more held layers by 0.09 eV (7.4%), where the percentages are of those energies' mean size. Its outer atoms shift off their symmetric places, in patterns that lie within 0.02 eV a cell of one another. The film is taken to be this form of the crystal, though it may grow in another, or be amorphous.", "method": "Plane-wave PAW DFT in our DFT code. rev-vdW-DF2 made the structures and vibrations, from starts that learned potentials proposed, and r²SCAN+rVV10, optB88-vdW and RPBE are single points on those structures. optB88-vdW is close kin to rev-vdW-DF2, so their agreement shows little. RPBE has no dispersion, so it binds large fragments too weakly, to the slab and to each other. A star marks what is adsorbed. Energies are electronic, with no zero-point energy unless they say so. PET-MAD ran with D3 dispersion. The slab is Mo32Si80, with its lowest 64 atoms held, in a cell of 1.65 nm² by 27.5 Å, with a dipole correction. Its k-mesh is 2×2 shifted for structures and 2×2 shifted for energies, which are extrapolated from a Gaussian smearing of 0.2 eV. Each energy had a search for lower electronic states. rev-vdW-DF2's also tested for a magnet, and the other methods have spin only where it found one. In a bond or a structure the slab's atoms are marked (s) and the layer's (l), and z is from the slab's highest atom under the layer alone. Atoms count as bonded within 1.22 times the sum of their covalent radii plus 0.1 Å, and hollows of different stacking aren't told apart. Wavenumbers are with the slab held still, so by the reduced mass the stretch of a bond to one of its atoms is too low, by up to about half where that atom is much the lighter. The layer is held still too, so the stretch of a heavy atom's bond to one of its light atoms can be several times too low. The layer's copies are spectators, and whatever the equation names is added to them. Every structure has that same count, which stay whole on the slab but are arranged anew, and its energy is taken against the layer alone, as its own search arranged it, which needn't be the lowest way. What is added can squeeze the spectators into the rest of a small cell, which can cost more than on a wide face at this coverage. Only a metal atom that is added, bare or in a complex, may bond to spectators, and not if one of its ligands is their like. Any other bond to one counts as another species, and so as another step. Whether such a layer would form, or last at a process's temperature, isn't tested here. Each reactant and product is at its lowest found, in a cell of its own with the whole layer. But Mo(C6H6)2* was sought by landing the free molecule, so a lower form may lie behind a barrier. A path may pass through such a form, and the values still count from the given one.", "the_layer_alone_in_rev-vdW-DF2": {"copies_by_their_bonds": {"Cl to 1 Si": 8, "Cl to 1 Mo and 1 Si": 2}, "it_rebuilds_the_face": "It moves atoms of the slab by up to about 1.4 Å."}, "search": "The learned potential PET-MAD began 18 scans and 40 guesses with the bonds half made, tried tops in 112 further arrangements of the spectators, and refined the lowest. DFT tried 1 of its lowest paths, and a lower one may exist. Moves between sites, of the spectators too, are taken to be faster than the step.", "known_errors": ["Against 15 barriers of small molecules on Ru, Rh, Ir and NiAl, derived from measurements (three are those of functionals that match molecular beams, one of them RPBE), the mean absolute error was 0.41 eV (46% of the mean size) in rev-vdW-DF2, 0.50 (55%) in r²SCAN+rVV10, 0.35 (39%) in optB88-vdW and 0.16 (18%) in RPBE. On average rev-vdW-DF2 put the 7 from the gas 0.56 eV (77%) too low, the 5 splittings on the surface 0.29 eV (31%) too low and the 3 recombinations 0.28 eV (22%) too high. In rev-vdW-DF2, 29 differences between them of over 0.2 eV (0.87 on average) were 58% off, and 86% had the right sign. So rev-vdW-DF2 missed our pass mark (0.2 eV and 25%, with differences under 50% off and 85% right in sign). RPBE met it. Trends between faces are barely tested. No measured case had a halogen, a precursor or a large ligand, or was on Mo or a silicide.", "In all 26 whole reactions that were checked against tabulated enthalpies (of metal halides, carbonyls and RuO₄), all four methods put the way from the gaseous precursor to the film too far uphill, by a mean 1.6 to 1.9 eV a molecule (47% to 57% of the mean size). Their spread doesn't show this error, and how it's shared among the steps is unknown.", "That check is of clean faces. Among spectators only two values were checked, water's binding among O on Ru and CO's barrier to burning among O on Rh (with 0.44 of a layer, against the measured 0.5), and the mean absolute error was 0.18 eV (20% of the mean size) in rev-vdW-DF2, 0.33 (37%) in r²SCAN+rVV10, 0.18 (21%) in optB88-vdW and 0.27 (30%) in RPBE. These are too few for a pass.", "A lower arrangement may exist. A fragment that is no step's reactant has seldom had such a start.", "Of 161 random states and tops on covered faces, a search twice as long from another seed found one lower by over 0.1 eV for 29 (18%), by 1.12 eV at most, and only a higher one for 25. It found one for 1 of the 2 that had none.", "In 14 random cases with no spin in the narrower cells, VASP's r²SCAN+rVV10 gave the saddles' heights over their two ends within 0.008 eV of this program's on average (1.0% of their mean size), and 0.04 eV at worst."], "outcome": "On the lowest proposed path DFT couldn't converge this step's saddle, so the barrier is only an estimate, which may be too high or too low. The top is no stationary point: DFT relaxed it with its reacting coordinates held where PET-MAD's path was highest, and with springs on any other bond within the adsorbate that was about to part. ", "in_rev-vdW-DF2": {"apart": {"Mo(C6H6)2*": "it lies clear of the slab"}, "at_the_top": {"bonds_to_the_slab_Å": {"C12–Si(s)": [1.91]}, "own_bonds_Å": {"Mo1–C2": 2.31, "Mo1–C4": 2.31, "C2–C4": 1.41, "Mo1–C6": 2.32, "C4–C6": 1.42, "Mo1–C8": 2.34, "C6–C8": 1.42, "Mo1–C10": 2.33, "C8–C10": 1.41, "Mo1–C12": 2.29, "C2–C12": 1.42, "C10–C12": 1.44, "Mo1–H13": 1.81, "Mo1–C14": 2.31, "Mo1–C16": 2.33, "C14–C16": 1.41, "Mo1–C18": 2.31, "C16–C18": 1.43, "Mo1–C20": 2.3, "C18–C20": 1.41, "Mo1–C22": 2.27, "C20–C22": 1.42, "Mo1–C24": 2.25, "C14–C24": 1.42, "C22–C24": 1.43}, "bader_charge_e": 0.08, "bader_charges_e": {"Mo1": 1.23, "C2": -0.09, "C4": -0.09, "C6": -0.11, "C8": -0.08, "C10": -0.11, "C12": -0.69, "C14": -0.09, "C16": -0.08, "C18": -0.1, "C20": -0.09, "C22": -0.12, "C24": -0.12}, "work_function_eV": {"the_layer_alone": 5.62, "with_it": 3.78}, "wavenumbers_cm-1": "44 49 58 75 92 113 147 191 217 287 310 326 335 351 390 403 408 423 464 511 584 611 619 625 631 643 779 793 831 847 868 879 898 912 917 935 939 968 972 980 982 994 1004 1015 1025 1045 1122 1126 1129 1134 1139 1246 1308 1336 1356 1385 1390 1401 1413 1428 1456 1463 1487 1494 3070 3071 3082 3095 3097 3105 3108 3111 3131 3135 3136", "to_the_nearest_spectators_Å": ["H17–Cl(l) 2.57", "H21–Cl(l) 2.59", "H11–Cl(l) 2.64"]}}, "notes": ["On the clean face's lowest proposed path DFT found no saddle, as it only falls towards the products, so there is no top to compare."], "doubts": ["The barrier to getting through the layer from the gas has no estimate here, and may be what limits this step.", "Some of these results are doubtful; see the notes after them."], "notes_on_the_results": {"doubts": ["Mo(C6H6)2* has no bond to the surface, but a Bader charge of +0.63 e in rev-vdW-DF2. The energy of such a transfer of charge depends on the cell's area, and these functionals tend to overstate it.", "The top, with the layer, moves an atom of the slab by about 1.32 Å, so it doesn't simply lie on the face as that was cut."]}, "run_times": ["a search for a fragment's layers with the learned potential PET-MAD (136 atoms): 4,446 s on 16 vCPUs (AMD EPYC).", "anneals by molecular dynamics, and relaxations with a learned potential, and not DFT (122 atoms): 77 s on one shared H100.", "relaxations with a learned potential, and not DFT (122 atoms): 1 s on one shared H100.", "rev-vdW-DF2 relaxation of a slab in our DFT code, 5 runs (122 atoms): 79 to 152 s each on 16 vCPUs (AMD EPYC).", "rev-vdW-DF2 single point on a slab in our DFT code, with a search for lower electronic states, 4 runs (122 to 147 atoms): 42 to 299 s each on 16 vCPUs (AMD EPYC, Intel Xeon).", "a search for a fragment's poses with the learned potential PET-MAD (137 atoms): 1,403 s on 16 vCPUs (AMD EPYC).", "a search for a step's saddles with the learned potential PET-MAD, 2 runs (137 to 147 atoms): 3,049 to 3,371 s each on 16 vCPUs (AMD EPYC, Intel Xeon).", "a search for a fragment's poses among spectators with the learned potential PET-MAD (147 atoms): 891 s on 16 vCPUs (Intel Xeon).", "rev-vdW-DF2 search for a saddle and its ends in our DFT code, with the learned potential PET-MAD choosing the steps (147 atoms): 1,132 s on 16 vCPUs (AMD EPYC).", "r²SCAN+rVV10 single point on a slab in our DFT code, with a search for lower electronic states, 2 runs (122 to 147 atoms): 146 to 269 s each on 16 vCPUs (AMD EPYC, Intel Xeon).", "optB88-vdW single point on a slab in our DFT code, with a search for lower electronic states, 2 runs (122 to 147 atoms): 67 to 113 s each on 16 vCPUs (AMD EPYC, Intel Xeon).", "RPBE single point on a slab in our DFT code, with a search for lower electronic states, 2 runs (122 to 147 atoms): 31 to 41 s each on 16 vCPUs (AMD EPYC).", "rev-vdW-DF2 force constants of an adsorbate by finite differences in our DFT code, 5 runs (147 atoms): 759 to 1,552 s each on 16 vCPUs (AMD EPYC, Intel Xeon)."]}